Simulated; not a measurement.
{"formula": "LuCu2Si2", "space_group": "I4/mmm", "property": "shifts of the vibrations at Γ with pressure", "method": {"name": "harmonic modes at Γ, from force constants by perturbation theory in r²SCAN, in cells with 2% less and more volume, with the shape and atoms relaxed", "program": "The DFT code, with our own scripts for the modes and their slopes", "known_error": "In our only test on a metal, Sb, the slope was nearly twice the measured one, while in 14 insulators without moments, half of 62 measured slopes, all under 10 cm⁻¹ per GPa, were met within 0.4."}, "notes": ["A Grüneisen parameter is −d ln ν/d ln V, and a slope is that times the frequency over the bulk modulus, both at zero pressure and 0 K.", "In our tests, two codes' Grüneisen parameters differed by up to 0.15 for lines above 170 cm⁻¹, and mostly by up to 0.4 for those from 90 to 150, and none under 90 was compared. For a line near 90 cm⁻¹ that pressure softens fast, they were −5.9 and −4.4.", "In our tests on 20 non-magnetic metals in r²SCAN, 1.5 times the k-points along each axis changed the highest line's Grüneisen parameter by 3% or less in 18, and by 10 and 14% in the other two.", "The k-points can move a metal's low modes far: in our tests a denser mesh raised one by half in one metal, and made a large imaginary one real in another."], "caution": "Some of these results are doubtful; see the notes after them.", "values": {"highest_mode_slope_cm-1_per_GPa": 5.9, "highest_mode_gruneisen_parameter": 1.56, "least_gruneisen_parameter_of_modes_from_50_cm-1": 1.54, "modes": [{"frequency_cm-1": 115, "symmetry": "A2u", "allowed_in": "infrared", "gruneisen_parameter": 2.4, "slope_cm-1_per_GPa": 2.1, "kinetic_energy_and_motion": "Lu 51%, Cu 34%"}, {"frequency_cm-1": 128, "symmetry": "Eu", "allowed_in": "infrared", "gruneisen_parameter": 2.2, "slope_cm-1_per_GPa": 2.2, "kinetic_energy_and_motion": "Lu 49%, Cu 46%"}, {"frequency_cm-1": 129, "symmetry": "Eg", "allowed_in": "Raman", "gruneisen_parameter": 2.2, "slope_cm-1_per_GPa": 2.2, "kinetic_energy_and_motion": "Cu 81%, Si 19%"}, {"frequency_cm-1": 156, "symmetry": "B1g", "allowed_in": "Raman", "gruneisen_parameter": 2.1, "slope_cm-1_per_GPa": 2.5, "kinetic_energy_and_motion": "Cu 100%"}, {"frequency_cm-1": 295, "symmetry": "A2u", "allowed_in": "infrared", "gruneisen_parameter": 1.74, "slope_cm-1_per_GPa": 4.0, "kinetic_energy_and_motion": "Si 70%, Cu 30%; stretches Cu–Si"}, {"frequency_cm-1": 311, "symmetry": "Eu", "allowed_in": "infrared", "gruneisen_parameter": 1.84, "slope_cm-1_per_GPa": 4.5, "kinetic_energy_and_motion": "Si 80%, Cu 18%; stretches Cu–Si"}, {"frequency_cm-1": 334, "symmetry": "Eg", "allowed_in": "Raman", "gruneisen_parameter": 1.54, "slope_cm-1_per_GPa": 4.0, "kinetic_energy_and_motion": "Si 81%, Cu 19%; stretches Cu–Si"}, {"frequency_cm-1": 483, "symmetry": "A1g", "allowed_in": "Raman", "gruneisen_parameter": 1.56, "slope_cm-1_per_GPa": 5.9, "kinetic_energy_and_motion": "Si 100%; stretches Si–Si and Cu–Si"}], "bulk_modulus_GPa": 128, "percent_change_of_axes_for_1_percent_of_volume": {"a": 0.37, "c": 0.26}}, "structure": {"cell": {"a": 3.889, "c": 9.936}, "sites": [["Lu", "2a", 0, 0, 0], ["Cu", "4d", 0, 0.5, 0.25], ["Si", "4e", 0, 0, 0.3837]], "relaxed_in": "r²SCAN", "starting_structure": "a calculated one from the Materials Project"}, "ground_state": {"method": "r²SCAN", "program": "dft", "energy_above_hull_meV_per_atom": 0, "magnetic_order": "none"}, "notes_on_the_results": {"notes": ["If it's really a metal, free electrons largely hide the infrared lines.", "A separate calculation of its harmonic spectrum, by frozen waves, found no imaginary mode at its own wavevectors."]}, "run_times": {"this_property": ["r²SCAN relaxation in a fixed cell, 5 runs (5 atoms, 1,125 k-points): from 9 s (2 steps) to 39 s (3 steps) on 4 vCPUs, summing to 1.7 min.", "r²SCAN DFPT Γ-point phonons with their ground state, 3 runs (5 atoms, 1,125 k-points): 73 s to 3.4 min each on 16 vCPUs, summing to 6.0 min.", "Together these used 1.7 vCPU-hours."]}}